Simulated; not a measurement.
{"formula": "Ge4Se3S", "space_group": "P-1", "property": "a dopant's or impurity's charge states, levels and formation energy", "of": {"defect": "Be on Ge's site", "site": ["Ge", "2i", 0.2437, 0.8702, 0.3798]}, "series": ["Guests on Ge's site in Ge4Se3S (P-1)", "Be on Ge's site in different crystals"], "results": {"r²SCAN+rVV10": {"method": {"name": "r²SCAN+rVV10 supercell at one k-point, searched from several starting structures in PBEsol, corrected for its size, and set against HSE06's band edges, with the energies of the states that are stable or nearly so from a larger supercell of 144 atoms at four k-points", "program": "VASP 6.6.1 for the supercells and the alignment of the band edges, and our DFT code for the host's permittivities, gap in HSE06 and competing phases, with our own scripts for the search, the relaxations and the size correction", "known_error": "As it's run here, against 16 measured levels of s and p elements on a site (12 in Si or Ge), this method was 0.09 eV off on average, or 7% of the gap (34% at worst), where guessing mid-gap is 31% off. That passed our mark. It gave no value for 2 more. The tests of the method as it's run here weren't blind: the calculation, and our rules for which values count, were refined after results on those cases had been seen, though nothing was fitted to them. Formation energies were checked only for 8 interstitial 3d metals in Si, and were 0.43 eV (16%) from measured ones on average, and mostly too low.", "formation_energies": "They are VASP's, all raised by 0.01 eV, which is our DFT code's difference from it on single points at a charge of 0, each with its own elements. That is because VASP's PAW files here are lighter."}, "values": {"host_band_gap_in_HSE06_eV": 1.46, "stable_charges": [0], "transition_levels": [], "formation_energy_with_fermi_level_at_valence_band_top_eV": {"0": 1.21, "-2": 4.15}, "formation_energy_with_fermi_level_in_mid_gap_eV": 1.21, "growth_for_these_energies": {"favours_the_defect": "most", "chemical_potentials_from_elements_at_0_K_eV": {"Be": -1.87, "Ge": 0.0}, "in_equilibrium_with": ["the phases into which the crystal would decompose, in its place", "elemental Ge", "solid GeS₂ from the Materials Project", "solid BeS from the Materials Project"]}}, "bader_charges": {"method": "Bader's partition of r²SCAN+rVV10's density in our DFT code, on VASP's structures and spins, in units of e. They are usually much smaller than formal charges.", "by_the_cell's_charge": {"0": {"guest": 1.65, "atom_that_it_replaces": 0.75, "nearest_neighbours": [{"element": "Se", "count": 2, "mean_charge": -1.0, "in_the_perfect_crystal": -0.68}, {"element": "S", "count": 1, "mean_charge": -1.15, "in_the_perfect_crystal": -0.86}]}}}, "second_code": {"method": "Our DFT code repeated the stable states in r²SCAN+rVV10 as single points on VASP's structures and spins, with its own PAW files and its own energies of the elements. It then searched each for a lower electronic state, with the spin free and the atoms held. The structures, the band edges, any change in a larger supercell and any hydrogen-like estimate are taken from the first calculation, so those aren't checked.", "formation_energy_from_the_elements_in_mid_gap": {"VASP_eV": -0.68, "dft_eV": -0.67, "difference_as_percent": 1.5}, "search_by_charge": {"0": "It found no state more than 0.05 eV lower."}}}, "HSE06": {"method": {"name": "HSE06 supercell at one k-point, with the atoms relaxed from where r²SCAN+rVV10 left them after a search in PBEsol, and corrected for its size, with r²SCAN+rVV10's changes of energy in a larger supercell of 144 atoms at four k-points", "program": "Our DFT code, after the semilocal runs in VASP 6.6.1, with our own scripts for the search, the relaxations and the size correction", "known_error": "As it's run here, against 18 measured levels of s and p elements on a site (13 in Si or Ge), this method was 0.08 eV off on average, or 9% of the gap (36% at worst), and mostly too high, where guessing mid-gap is 32% off. That passed our mark. The tests of the method as it's run here weren't blind: the calculation, and our rules for which values count, were refined after results on those cases had been seen, though nothing was fitted to them."}, "values": {"host_band_gap_eV": 1.47, "stable_charges": [0], "transition_levels": []}}, "DD-RSH-CAM": {"method": {"name": "DD-RSH-CAM supercell at one k-point, with the atoms relaxed from where r²SCAN+rVV10 left them after a search in PBEsol, and corrected for its size, with r²SCAN+rVV10's changes of energy in a larger supercell of 144 atoms at four k-points", "program": "Our DFT code, after the semilocal runs in VASP 6.6.1, with our own scripts for the search, the relaxations and the size correction", "known_error": "As it's run here, against 16 measured levels of s and p elements on a site (13 in Si or Ge), this method was 0.10 eV off on average, or 10% of the gap (42% at worst), and mostly too high, where guessing mid-gap is 31% off. That passed our mark. It gave no value for 2 more. The tests of the method as it's run here weren't blind: the calculation, and our rules for which values count, were refined after results on those cases had been seen, though nothing was fitted to them."}, "values": {"host_band_gap_eV": 1.41, "stable_charges": [0], "transition_levels": []}}}, "agreement": "The functionals r²SCAN+rVV10, HSE06 and DD-RSH-CAM agree that this defect stays neutral, with no donor or acceptor level. These results aren't independent: the hybrids start from r²SCAN+rVV10's structures and spins, or from each other's, and try no other charge, and r²SCAN+rVV10 takes HSE06's band edges.", "formation_energy_from_the_elements_in_mid_gap": {"about": "The guest comes from its element at 0 K, and any atom that it replaces returns to its own, so no compound limits their chemical potentials. The Fermi level is in the middle of HSE06's gap, and each method has its own lowest charge there. The elements have r²SCAN's structures and magnetic orders in each method, but for weak moments and moves worth under 0.05 eV, and any change that r²SCAN found in a larger supercell is added in each. Unless it's noted otherwise, the r²SCAN and rev-vdW-DF2 values are VASP's, shifted by our DFT code's difference from it on single points in r²SCAN. The HSE06 value comes from the same code and supercells as its levels, with no dispersion forces. The rev-vdW-DF2 value comes from single points in VASP on r²SCAN's structures and spins, at each charge within 0.5 eV of the lowest in r²SCAN. HSE06's and rev-vdW-DF2's formation energies haven't been checked against measurements.", "r²SCAN+rVV10": {"program": "VASP, shifted towards our DFT code", "charge": 0, "energy_eV": -0.67}, "HSE06": {"program": "our DFT code", "charge": 0, "energy_eV": -0.74, "by_charge_with_fermi_level_at_valence_band_top_eV": {"0": -0.74}}, "rev-vdW-DF2": {"program": "VASP, shifted towards our DFT code", "charge": 0, "energy_eV": -0.37}, "agreement": {"on_the_sign": "they agree", "spread_eV": 0.37, "spread_as_percent_of_the_mean_size": 62}}, "explaining_quantities": {"about": "These are for the first supercell, and the charges that came out stable, except those whose energy is only an estimate. Each functional relaxes from the last one's structure, and stops once it's predicted to gain under 8 meV more (16 in r²SCAN, after its first step), so distances may be a few hundredths of an Å off its own minimum, or still the last one's. One k-point can split bonds that should be equal, by as much as 6% for a soft centre in a narrow gap, and so a splitting of that size doesn't show a real distortion. A guest's move off its site may be false too. Orbitals are Kohn–Sham ones at the supercell's one k-point, which misses the band edges, and count from that functional's own valence-band top with no correction for the cell's charge, so they aren't transition levels. The nearest atoms needn't all be bonded.", "host_band_edges_on_r²SCAN+rVV10's_structure_with_the_mean_potentials_aligned": {"r²SCAN+rVV10": {"valence_band_top_eV": 0.0, "conduction_band_bottom_eV": 1.1}, "HSE06": {"valence_band_top_eV": -0.16, "conduction_band_bottom_eV": 1.3}}, "host_static_permittivity_in_r²SCAN_principal_values": [17.0, 17.6, 21.9], "r²SCAN+rVV10": {"moments_and_shares": "within VASP's atomic spheres", "nearest_atoms_of_the_replaced_atom_Å": {"S": [2.44], "Se": [2.56, 2.58]}, "by_charge": {"0": {"nearest_atoms_Å": {"S": [2.02], "Se": [2.15, 2.17]}, "guest_off_its_site_Å": 0.98, "largest_move_of_a_host_atom_Å": 0.14, "the_cell's_moment_μB": 0, "highest_filled_orbital": {"eV": -0.17, "percent_on_the_guest": 0}, "lowest_empty_orbital": {"eV": 1.27, "percent_on_the_guest": 0}}}}, "HSE06": {"moments_and_shares": "Hirshfeld's and Voronoi's, in our DFT code", "nearest_atoms_of_the_replaced_atom_Å": {"S": [2.43], "Se": [2.56, 2.56]}, "by_charge": {"0": {"nearest_atoms_Å": {"S": [2.02], "Se": [2.14, 2.17]}, "guest_off_its_site_Å": 0.99, "largest_move_of_a_host_atom_Å": 0.14, "the_cell's_moment_μB": 0, "highest_filled_orbital": {"eV": -0.17, "percent_on_the_guest": 1}, "lowest_empty_orbital": {"eV": 1.65, "percent_on_the_guest": 1}}}}, "DD-RSH-CAM": {"moments_and_shares": "Hirshfeld's and Voronoi's, in our DFT code", "nearest_atoms_of_the_replaced_atom_Å": {"S": [2.44], "Se": [2.56, 2.57]}, "by_charge": {"0": {"nearest_atoms_Å": {"S": [2.02], "Se": [2.15, 2.17]}, "guest_off_its_site_Å": 0.99, "largest_move_of_a_host_atom_Å": 0.14, "the_cell's_moment_μB": 0, "highest_filled_orbital": {"eV": -0.15, "percent_on_the_guest": 1}, "lowest_empty_orbital": {"eV": 1.59, "percent_on_the_guest": 1}}}}}, "structure": {"host": {"relaxed_in": "r²SCAN+rVV10", "relaxed_by": "our DFT code", "cell": {"a": 5.879, "b": 5.879, "c": 11.485, "alpha": 101.76, "beta": 102.22, "gamma": 100.71}, "sites": [["Ge", "2i", 0.1277, 0.246, 0.1248], ["Ge", "2i", 0.2418, 0.616, 0.6208], ["Ge", "2i", 0.2437, 0.8702, 0.3798], ["Ge", "2i", 0.3627, 0.2547, 0.8678], ["Se", "2i", 0.2075, 0.697, 0.1512], ["Se", "2i", 0.2975, 0.8064, 0.8498], ["Se", "2i", 0.3033, 0.2989, 0.3545], ["S", "2i", 0.1889, 0.2112, 0.6502]], "starting_structure": "an ordered model of a disordered alloy, made by putting other elements into a structure from the Materials Project or the Crystallography Open Database and relaxing it with the learned potential PET-OMat"}, "defect_in_r²SCAN+rVV10": {"supercell_vectors_Å": [[-11.759, 0.017, -0.021], [3.539, -2.952, -10.849], [-3.71, -11.548, 0.007]], "the_16_nearest_atoms_from_the_guest_by_charge_Å": {"0": [["S", -1.84, -0.71, 0.43], ["Se", 1.01, -0.75, -1.74], ["Se", 0.43, 2.06, 0.52], ["Ge", -2.43, -0.37, -1.96], ["Ge", -0.01, 2.55, -2.0], ["Ge", -1.79, -3.13, 0.78], ["Se", -2.52, 2.17, -1.73], ["Se", 1.49, -3.53, 0.49], ["S", -0.89, 0.83, 3.74], ["Ge", 2.95, 2.57, 0.78], ["Ge", 1.07, -3.28, -2.03], ["S", 3.92, -0.72, 0.48], ["Ge", -2.94, 2.64, 0.79], ["Ge", 3.53, -0.37, -1.91], ["Ge", 0.08, -2.48, 3.41], ["Se", -1.42, -3.64, -1.72]]}}}, "notes": {"on all the methods": ["Charges from +2 to −2 were calculated, in a supercell of 64 atoms whose images lie 11.8 Å apart. There, at one mean-value k-point, away from Γ, VASP relaxed 88 defect structures with PBEsol, and then, with r²SCAN+rVV10, the best at each charge that the defect held. A relaxation stops, often at its first step in the second functional, once it is predicted to gain under 4 meV more in the first or 8 meV in the second (16 after its first step), and that gain is counted. One that runs out of steps may have up to 50 meV left. The size correction (after Kumagai and Oba) uses a static permittivity of 17 to 22 by axis. Of the structures in PBEsol, 24 began from random distortions on the reported site, at charges of 0 and −2, and nine of these came to no usable end. Where PBEsol left other forms near the best there, the lowest few were relaxed in r²SCAN+rVV10 too. Last, two in PBEsol began from the best structure of a nearby charge. That stage found no clearly lower state that is counted. Each of three sites of Ge had its own search through the charges. The numbers here are for the site Ge3, on which the defect costs least in r²SCAN+rVV10, to within 0.1 eV, in mid-gap. Of the four sites that Ge has, only three were calculated.", "The levels on the other sites are only for information, and are from r²SCAN+rVV10's energies in the first supercell, counted from HSE06's valence-band top. On Ge1 it costs 0.01 eV more in mid-gap, and has no level in the gap. On Ge2 it costs as much in mid-gap, and has (0/−2) unsettled at 1.42 eV. So a lower state on another site may have been missed.", "An electron that might trap itself beside it wasn't sought.", "Only the nearest neighbours are listed, so longer bonds may be left out.", "An element's sites are numbered in the order in which the structure lists them.", "Every value leaves out spin–orbit coupling, which in r²SCAN+rVV10 hardly changes the host's gap.", "The host was relaxed with its symmetry kept. On a coarser k-mesh that both codes took, VASP's gap with the supercell's PAW files differs from our DFT code's in HSE06 by −0.006 eV (−0.4%), and in DD-RSH-CAM by +0.026 eV (+1.8%).", "DD-RSH-CAM's share of exact exchange comes from the electronic permittivity in r²SCAN, and wasn't made self-consistent. Fitted to the screening in the random-phase approximation on r²SCAN's bands, its inverse range is 1.24 Å⁻¹.", "The search can still miss a lower structure. In 91 settled defects of a random sample, twelve further random starting structures at each charge that they held lowered the least energy at some Fermi level by over 0.1 eV in 11, in r²SCAN's first supercell. The median of those falls was 0.4 eV (17% of the gap), and the largest 1.9 eV. Counting unstable charges too, 27 of 424 states fell by over 0.1 eV. This record's values include no such further random structures.", "To scale any error here, 0.1 eV is 6.9% of this crystal's gap in HSE06. The tests and other runs of ours that the methods' notes cite mostly used earlier builds of the programs."], "on r²SCAN+rVV10": ["Aligned by the mean electrostatic potential, HSE06's valence-band top lies 0.16 eV below r²SCAN+rVV10's, and its conduction-band bottom 0.19 eV above r²SCAN+rVV10's, whose gap is 1.10 eV with the supercell's settings. Unless it is said below, a deep level stays put while those edges move, so its depth changes by that edge's shift.", "With r²SCAN+rVV10, VASP also relaxed the states that are stable or nearly so in a larger supercell, of 144 atoms whose images lie 15.6 Å apart, and corrected them likewise. That changed their energies by −0.03 eV at 0 and +0.05 eV at −2. In that cell they and the perfect crystal were last relaxed with four k-points in place of one, which by itself changed their energies by up to 0.03 eV. The results include those changes, while the structures are the first cell's. Any other charge takes the change of the nearest one that was repeated. Counting from the valence-band top, the first cell alone gave (0/−2) unsettled at 1.43 eV.", "The defect is neutral at every Fermi level, with no level in the gap. No negative state was found to be stable in the gap (though the crossing (0/−2) lies only 0.02 eV inside the conduction band).", "At a charge of 0, it has 1 S at 2.02 Å and 2 Se at 2.16 Å, where Ge had 1 S at 2.43 Å and 2 Se at 2.56 Å, and lies 1.0 Å off the site.", "At a charge of −2 it or the atoms near it can rearrange, but the best such structure that was found misses being stable by 0.03 eV where it comes nearest: it has 1 S at 2.13 Å and 2 Se at 2.27 Å, where Ge had 1 S at 2.43 Å and 2 Se at 2.56 Å, and lies 0.4 Å off the site, and 2 Ge atoms have moved 1.2 Å towards the defect's site.", "These energies put the crystal 31 meV per atom above its competing phases of other formulas, so it is taken as level with them, which narrows the chemical potentials' range or fixes them.", "The chemical potentials rest on energies at 0 K in r²SCAN+rVV10, by our DFT code, of the elements, the host and any competing phases, each relaxed within its symmetry and searched for lower magnetic states in small cells. Those phases were picked from lists of known and predicted crystals by earlier calculations and learned potentials' estimates, so one may have been missed. Unmeasured cells that seem to be only the host with a little of the guest weren't counted."], "on HSE06": ["Our DFT code then relaxed the perfect cell and two of the defect's structures in HSE06, on the same lattice but without dispersion forces. The perfect cell's atoms moved by up to 0.02 Å, which gained 0.02 eV, and the defect's structures were given the same moves beforehand. The valence-band top and the gap of 1.47 eV are HSE06's by our DFT code for the crystal's own cell, whose atoms were relaxed likewise, but on a k-mesh and with its symmetry kept. That widened the gap by 0.01 eV.", "At each structure's end our DFT code searched for a lower electronic state, with the net spin free. The atoms were held in that search, so it can miss a state that is lower only once they have moved. For the states that count it found none more than 0.03 eV lower.", "With r²SCAN+rVV10, VASP also relaxed the states that are stable or nearly so in a larger supercell, of 144 atoms whose images lie 15.6 Å apart, and corrected them likewise. That changed their energies by −0.03 eV at 0 and +0.05 eV at −2. In that cell they and the perfect crystal were last relaxed with four k-points in place of one, which by itself changed their energies by up to 0.03 eV. HSE06 wasn't run in that cell, and its energies at those charges are given the same changes. Any other charge takes the change of the nearest one that was repeated.", "The defect is neutral at every Fermi level, with no level found in the gap. No positive state was found to be stable in the gap. No negative state was found to be stable in the gap (though the crossing (0/−2) lies only 0.10 eV inside the conduction band).", "Counting from the valence-band top, the study from r²SCAN+rVV10's energies, in HSE06's gap of 1.46 eV on r²SCAN's structure, has no level in the gap.", "At a charge of 0, it has 1 S at 2.02 Å and 2 Se at 2.15 Å, where Ge had 1 S at 2.43 Å and 2 Se at 2.56 Å, and lies 1.0 Å off the site.", "At a charge of −2 it can rearrange, but the best such structure that was found misses being stable by 0.19 eV where it comes nearest: it has 1 S at 2.12 Å and 2 Se at 2.26 Å, where Ge had 1 S at 2.43 Å and 2 Se at 2.56 Å, and lies 0.4 Å off the site, and 2 Ge atoms have moved 1.2 Å towards the defect's site.", "The defect's own relaxation in HSE06 gained 0.02 eV at 0 and 0.03 eV at −2."], "on DD-RSH-CAM": ["Our DFT code then relaxed the perfect cell and two of the defect's structures in DD-RSH-CAM, on the same lattice but without dispersion forces. The perfect cell's atoms moved by up to 0.02 Å, which gained 0.01 eV, and the defect's structures were given the same moves beforehand. The valence-band top and the gap of 1.41 eV are DD-RSH-CAM's by our DFT code for the crystal's own cell, whose atoms were relaxed likewise, but on a k-mesh and with its symmetry kept. That hardly changed the gap. DD-RSH-CAM's share of exact exchange falls from 100% at short range to 8% at long range, which is the inverse of the crystal's electronic permittivity, and is half way between at 0.4 Å.", "At each structure's end our DFT code searched for a lower electronic state, with the net spin free. The atoms were held in that search, so it can miss a state that is lower only once they have moved. For the states that count it found none more than 0.03 eV lower.", "With r²SCAN+rVV10, VASP also relaxed the states that are stable or nearly so in a larger supercell, of 144 atoms whose images lie 15.6 Å apart, and corrected them likewise. That changed their energies by −0.03 eV at 0 and +0.05 eV at −2. In that cell they and the perfect crystal were last relaxed with four k-points in place of one, which by itself changed their energies by up to 0.03 eV. DD-RSH-CAM wasn't run in that cell, and its energies at those charges are given the same changes. Any other charge takes the change of the nearest one that was repeated.", "The defect is neutral at every Fermi level, with no level found in the gap. No positive state was found to be stable in the gap. No negative state was found to be stable in the gap (though the crossing (0/−2) lies only 0.11 eV inside the conduction band).", "Counting from the valence-band top, the study from r²SCAN+rVV10's energies, in HSE06's gap of 1.5 eV, has no level in the gap.", "At a charge of 0, it has 1 S at 2.02 Å and 2 Se at 2.16 Å, where Ge had 1 S at 2.43 Å and 2 Se at 2.56 Å, and lies 1.0 Å off the site.", "At a charge of −2 it can rearrange, but the best such structure that was found misses being stable by 0.21 eV where it comes nearest: it has 1 S at 2.12 Å and 2 Se at 2.27 Å, where Ge had 1 S at 2.43 Å and 2 Se at 2.56 Å, and lies 0.4 Å off the site, and 2 Ge atoms have moved 1.1 to 1.2 Å towards the defect's site.", "The defect's own relaxation in DD-RSH-CAM gained 0.02 eV at 0 and 0.03 eV at −2."]}, "run_times": ["HSE06 single point, with a search for lower states, in our DFT code (64 atoms): 206 s on 8 vCPUs (AMD EPYC).", "HSE06 relaxation, with a search for lower states, in our DFT code, 3 runs (64 atoms): 131 to 731 s each on 8 vCPUs (AMD EPYC, Intel Xeon).", "HSE06 band edges of the host in our DFT code (16 atoms): 18 s on 16 vCPUs (AMD EPYC).", "HSE06 relaxation of the host's own cell in our DFT code (16 atoms): 236 s on 8 vCPUs (Intel Xeon).", "HSE06 band edges of the host in our DFT code (16 atoms): 35 s on 8 vCPUs (AMD EPYC).", "DD-RSH-CAM single point, with a search for lower states, in our DFT code (64 atoms): 311 s on 8 vCPUs (AMD EPYC).", "DD-RSH-CAM relaxation, with a search for lower states, in our DFT code, 3 runs (64 atoms): 286 to 984 s each on 8 vCPUs (AMD EPYC, Intel Xeon).", "DD-RSH-CAM band edges of the host in our DFT code (16 atoms): 32 s on 16 vCPUs (AMD EPYC).", "DD-RSH-CAM relaxation of the host's own cell in our DFT code (16 atoms): 495 s on 8 vCPUs (Intel Xeon).", "DD-RSH-CAM band edges of the host in our DFT code (16 atoms): 177 s on 8 vCPUs (Intel Xeon).", "HSE06 single point of a reference in our DFT code, 2 runs (2 atoms): 12 to 16 s each on 8 vCPUs (AMD EPYC).", "r²SCAN+rVV10 single point, with a search for lower states, in our DFT code, 2 runs (64 atoms): 182 to 227 s each on 8 vCPUs (Intel Xeon).", "r²SCAN+rVV10 single point of a reference in our DFT code, 2 runs (2 atoms): 3 to 4 s each on 8 vCPUs (AMD EPYC)."]}